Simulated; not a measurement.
{"formula": "Dy2O3", "space_group": "P-3m1", "property": "infrared spectrum", "method": {"name": "r²SCAN, from the harmonic vibrations at Γ and the Born charges", "program": "our DFT code", "known_error": "In our tests of r²SCAN on 200 measured infrared and Raman lines of 41 crystals, half of the frequencies were within 1.6% and nine in ten within 7%, soft ones worst, but no intensity was compared with a measurement; none of those tests used our PAW files with 4f in the core."}, "notes": ["By symmetry, the optical modes are 2A1g + 2Eg, seen in Raman spectra alone; and 2A2u + 2Eu, seen in infrared spectra alone.", "The lines are at their harmonic, transverse frequencies. Stability away from Γ wasn't calculated. Intensities are areas, averaged over directions and for a mole of the formula as it's written. A relative one has the largest as 100, and is null where symmetry forbids the line. Brackets give the direction of the field that is absorbed. Only the main shares of the kinetic energy are given. A line with no motion named may still stretch bonds.", "The remaining notes are on the crystal's structure and ground state.", "Dy is calculated as trivalent, with its 4f electrons held in the core, so their moment and levels are left out. Its PAW file is pslibrary's, regenerated with an added f projector that was set by agreement with VASP.", "The gap in r²SCAN is usually too narrow, but the 4f levels that are left out, above all Pr's and Tb's, can really lie inside a wide gap, and make the real one narrower still."], "caution": "The crystal's structure or ground state is in some doubt; see the notes after the results.", "values": {"infrared_active_lines": 4, "strongest_line_cm-1": 220, "its_intensity_km_per_mol": 1605, "total_intensity_km_per_mol": 3964, "highest_polar_longitudinal_frequency_cm-1": 631, "lines": [{"frequency_cm-1": 107, "symmetry": "Eg", "relative_intensity": null, "raman_active": true, "kinetic_energy": "Dy 97%"}, {"frequency_cm-1": 193, "symmetry": "A1g", "relative_intensity": null, "raman_active": true, "kinetic_energy": "Dy 98%"}, {"frequency_cm-1": 220, "symmetry": "Eu (⊥ c)", "relative_intensity": 100, "raman_active": false, "kinetic_energy": "O 93%", "motion": "stretches Dy–O"}, {"frequency_cm-1": 242, "symmetry": "A2u (∥ c)", "relative_intensity": 69, "raman_active": false, "kinetic_energy": "O 88%", "motion": "stretches Dy–O"}, {"frequency_cm-1": 467, "symmetry": "Eu (⊥ c)", "relative_intensity": 75, "raman_active": false, "kinetic_energy": "O 95%"}, {"frequency_cm-1": 484, "symmetry": "A1g", "relative_intensity": null, "raman_active": true, "kinetic_energy": "O 98%"}, {"frequency_cm-1": 494, "symmetry": "A2u (∥ c)", "relative_intensity": 3, "raman_active": false, "kinetic_energy": "O 99%", "motion": "stretches Dy–O"}, {"frequency_cm-1": 515, "symmetry": "Eg", "relative_intensity": null, "raman_active": true, "kinetic_energy": "O 97%"}]}, "structure": {"cell": {"a": 3.656, "c": 5.808}, "sites": [["Dy", "2d", "1/3", "2/3", 0.2491], ["O", "1a", 0, 0, 0], ["O", "2d", "1/3", "2/3", 0.6459]], "relaxed_in": "r²SCAN", "starting_structure": "a calculated one from the Open Quantum Materials Database"}, "ground_state": {"method": "r²SCAN", "program": "our DFT code", "energy_above_hull_meV_per_atom": 44, "magnetic_order_without_4f_moments": "none"}, "notes_on_the_results": {"notes": ["The Born charges, as means over directions and each element's atoms, are 3.76 for Dy and −2.51 for O.", "The remaining notes are on the crystal's structure and ground state.", "The crystal lies 44 meV per atom above another structure of this formula, one from the Materials Project in space group Ia-3."]}, "run_times": {"this_property": ["Our DFT code, r²SCAN DFPT Γ-point phonons, permittivity and Born charges with their ground state (5 atoms, 196 k-points, 256-point k-mesh for the field's response in a reduced basis): 90 s on 4 vCPUs (AMD EPYC)."]}}